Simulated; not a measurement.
{"formula": "Cu4(NH3)(CN2)2", "space_group": "P6_3mc", "property": "orbital make-up of the electronic states", "method": {"name": "r²SCAN, with Löwdin's projections of the states", "program": "our DFT code", "known_error": "In our tests on 61 crystals, our DFT code and VASP agreed within 0.05 eV on a centre and 1 point on a share nine times in ten, but another choice of orbitals often changes a share by 10 to 60% of itself, and typically moves a centre by 0.1 eV, or by 0.3 for an early metal's d and 0.7 for a metal's p."}, "notes": ["Our DFT code projects the states on free atoms' orbitals, made orthogonal by Löwdin's method, and our own script averages over energy, so counts and shares are approximate.", "A shell's centre is the mean energy of the middle 80% of its filled states, over all its element's atoms, and its marks are the means around their 10% and 90% points. Its count includes its share of the bonds, so a formally empty shell has one too.", "What a shell has below the lowest energy that is counted, as in the 2s bands of N, O and F, is left out, so its count can be short.", "Energies are from the valence-band top, and states are counted down to −12 eV. A shell may have gaps between its marks, so its centre is a mean and needn't be a level. Weight in a distant band can pull a mark far out, and the centre too.", "The shares of the highest filled and the lowest empty state are means over any states that are degenerate with them. Those within 0.3 eV can differ, since a flatter band nearby can outweigh that state.", "The remaining notes are on the crystal's structure and ground state.", "The gap in r²SCAN is typically 20 to 30% too narrow, by our tests."], "caution": "Some of these results are doubtful; see the notes after them.", "structure": {"cell": {"a": 5.616, "c": 10.948}, "sites": [["Cu", "2b", "1/3", "2/3", 0], ["Cu", "6c", 0.1678, 0.8322, 0.4826], ["C", "2a", 0, 0, 0.1874], ["C", "2b", "1/3", "2/3", 0.2758], ["N", "2a", 0, 0, 0.0704], ["N", "2a", 0, 0, 0.296], ["N", "2b", "1/3", "2/3", 0.1681], ["N", "2b", "1/3", "2/3", 0.3927], ["N", "2b", "1/3", "2/3", 0.8228], ["H", "6c", 0.2355, 0.7645, 0.7893]], "relaxed_in": "r²SCAN", "starting_structure": "a calculated one from the Open Quantum Materials Database"}, "values": {"filled_shells": {"Cu 3d": {"electrons_per_atom": 9.7, "centre_eV": -2.08, "lower_mark_eV": -3.7, "upper_mark_eV": -1.1}, "C 2p": {"electrons_per_atom": 2.0, "centre_eV": -6.1, "lower_mark_eV": -8.0, "upper_mark_eV": -2.9}, "N 2p": {"electrons_per_atom": 4.1, "centre_eV": -6.04, "lower_mark_eV": -9.3, "upper_mark_eV": -1.9}, "H 1s": {"electrons_per_atom": 0.4, "centre_eV": -8.95, "lower_mark_eV": -9.2, "upper_mark_eV": -6.7}}, "shares_within_0.3_eV_of_the_valence_band_top_percent": {"Cu 3d": 62, "N 2p": 26, "C 2p": 1, "the rest": 11}, "shares_within_0.3_eV_of_the_conduction_band_bottom_percent": {"C 2p": 10, "Cu 3d": 10, "N 2p": 10, "H 1s": 3, "the rest": 66}, "shares_of_the_highest_filled_state_percent": {"Cu 3d": 57, "N 2p": 32, "C 2p": 1, "the rest": 10}, "shares_of_the_lowest_empty_state_percent": {"C 2p": 12, "N 2p": 9, "Cu 3d": 4, "H 1s": 2, "the rest": 73}}, "ground_state": {"method": "r²SCAN", "program": "our DFT code", "energy_above_hull_meV_per_atom": 180, "magnetic_order": "none"}, "notes_on_the_results": {"notes": ["The rest of the states lies in shells that aren't named, such as most elements' outer s, or in no orbital, as between the atoms. At the conduction-band bottom it is so large that the named shells are a poor description. Most metals' empty p shells aren't projected on, so their neighbours' counts and shares take in part of that weight."]}, "run_times": {"this_property": ["Our DFT code, r²SCAN single point with density of states (28 atoms, 75 k-points, 720-point k-mesh for the density of states): 33 s on 16 vCPUs (AMD EPYC)."]}}